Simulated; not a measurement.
{"formula": "MgIn3Ga2", "space_group": "C2/m", "property": "Bader charges", "method": {"name": "r²SCAN, with Bader's analysis of the density", "program": "our DFT code", "known_error": "In our tests on over 100 crystals, our DFT code's and VASP's mean charges of an element differed by 0.01 e in the median, and by about 0.3 e at most, in perchlorates, where our DFT code's match a calculation with all the electrons."}, "notes": ["Sites are numbered by element in the order of the structure's list, and are given only where an element's atoms differ by 0.05 e or more.", "A Bader charge is not an oxidation state: in a salt it's usually smaller, and in an alloy it also counts how the atoms share the space.", "Our own script averages the atoms' charges, and gives any maximum of the density on a bond between two like atoms of a non-metal or metalloid to those atoms.", "Electrons between the atoms, as in an electride, count as an atom's unless the density has a maximum there."], "values": {"mean_charges_e": {"Mg": 1.51, "In": -0.11, "Ga": -0.59}, "charges_of_unlike_sites_e": {"In1": 0.17, "In2": -0.43, "In3": -0.08, "Ga1": -0.34, "Ga2": -0.83}, "mean_basin_volumes_Å3": {"Mg": 7.4, "In": 27.8, "Ga": 23.3}}, "structure": {"cell": {"a": 14.963, "b": 4.127, "c": 10.621, "beta": 123.06}, "sites": [["Mg", "4i", 0.0771, 0, 0.4444], ["In", "4i", 0.1479, 0, 1.0058], ["In", "4i", 0.2322, 0, 0.3601], ["In", "4i", 0.4576, 0, 0.824], ["Ga", "4i", 0.2, 0, 0.7841], ["Ga", "4i", 0.4248, 0, 0.3487]], "relaxed_in": "r²SCAN", "starting_structure": "a calculated one from the Alexandria database"}, "ground_state": {"method": "r²SCAN", "program": "our DFT code", "energy_above_hull_meV_per_atom": 78, "magnetic_order": "none"}, "run_times": {"this_property": ["Our DFT code, r²SCAN single point with Bader charges (12 atoms, 375 k-points): 17 s on 16 vCPUs (AMD EPYC)."]}}